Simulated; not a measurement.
{"formula": "Cu2InVS4", "space_group": "Ama2", "property": "spin–orbit splittings at the band edges", "method": {"name": "r²SCAN with spin–orbit coupling", "program": "dft", "known_error": "In our tests on 11 semiconductors with no atom heavier than tellurium, r²SCAN's split-off energies were typically 5% under the measured ones (in Carrier and Wei, arXiv:cond-mat/0403409), while its gaps are usually too narrow, and its spin splittings have had only one test against measurement (Sakano et al., arXiv:1205.3005)."}, "notes": ["The bands, and so the gap, were made self-consistent with spin–orbit coupling, with no atom moved.", "Coordinates of k are in the reciprocal axes of the conventional cell.", "The remaining notes are on the crystal's structure and ground state.", "r²SCAN puts Cu's and Ag's filled d levels too high, so such a compound's gap is typically 0.6 to 1.1 eV too narrow, and can close."], "structure": {"cell": {"a": 7.333, "b": 18.231, "c": 5.378}, "sites": [["Cu", "4a", 0, 0, 0], ["Cu", "4b", 0.25, 0.1075, 0.4869], ["In", "4b", 0.25, 0.316, 0.3644], ["V", "4b", 0.25, 0.1075, 0.9862], ["S", "4b", 0.25, 0.0081, 0.749], ["S", "4b", 0.25, 0.2039, 0.7567], ["S", "8c", 0.006, 0.1066, 0.2208]], "relaxed_in": "r²SCAN", "starting_structure": "a calculated one from the Open Quantum Materials Database"}, "values": {"r²SCAN_gap_without_the_coupling_eV": 1.26, "r²SCAN_gap_with_the_coupling_eV": 1.25, "valence_top_at": "zone-boundary point k = (0, 0.5, 0.5)", "conduction_bottom_at": "Γ", "valence_spin_splitting_meV": 0, "valence_spin_splitting_coefficient_α_eV_Å": 0.1, "conduction_spin_splitting_meV": 0, "conduction_spin_splitting_coefficient_α_eV_Å": "under 0.05"}, "ground_state": {"method": "r²SCAN", "program": "dft", "energy_above_hull_meV_per_atom": 113, "magnetic_order": "none"}, "notes_on_the_results": {"notes": ["Without the coupling, the valence edge at the zone-boundary point k = (0, 0.5, 0.5) has three levels within 114 meV. With it, the second pair of levels there lies 50 meV lower than the first, and the third 124 meV lower. The closest fit to one threefold level has a split-off energy of 42 meV. That doesn't count as a value, since unrelated levels can fit so small an energy by chance.", "Without the coupling, the conduction edge isn't a threefold level that lies clear of the other bands, so it gets no split-off energy.", "Spins at the valence edge: the band's two branches lie within 1 meV of each other. Near the zone-boundary point k = (0, 0.5, 0.5) they part by 2αk, with a linear coefficient α of 0.10 eV Å along [1 0 0] and next to nothing across it. The spins keep mostly to one axis, along [0 1 3]. Their component along it makes up 100% of their squared length, with each direction of k weighted by its splitting squared. The points that are equivalent to it, or nearly, have other axes, and over them all the share is 56%. Rashba's pattern makes up 55% of the spins' squared length, with the same weights.", "Spins at the conduction edge: the band's two branches lie within 1 meV of each other. Near Γ they have no splitting that is linear in k, or one with a coefficient under 0.05 eV Å. The fit gives about 0.034, which is too small to be resolved here."]}, "run_times": {"this_property": ["r²SCAN+SOC single point with band energies (16 atoms, 36 k-points, with a search for the band edges over many further k-points): 84 s on 16 vCPUs (AMD EPYC)."]}}